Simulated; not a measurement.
{"formula": "PuO(CO3)", "space_group": "P6_3/mmc", "property": "effective masses", "method": {"name": "r²SCAN without spin–orbit coupling or phonons, as the bare bands' conductivity masses, averaged over each edge's carriers at 300 K", "program": "The DFT code and BoltzTraP2 26.3.1"}, "notes": ["A carrier's mass is the harmonic mean over directions.", "The distance to the next band is the least at one k-point, among the states within 0.1 eV of the edge.", "The masses are averaged over magnetic domains.", "The moments are held in their order, which a real crystal may have lost at 300 K. Another order, even of nearly the same energy, can halve or double a heavy mass.", "In reality an actinide's 5f bands are much changed by spin–orbit coupling and by correlation, which are left out, so the figures for any edge that is made of them are only a rough guide.", "The remaining notes are on the crystal's structure and ground state.", "A partly filled 5f shell has several states in r²SCAN, and a calculation can end in one that is up to 0.1 eV per atom above the lowest, with another gap and another ranking of the magnetic orders.", "r²SCAN puts the filled 5f levels of plutonium too high and the empty ones too low, so the real gap may be much wider than r²SCAN's, as it was by 1.5 to 2 eV in our tests of three dioxides.", "With spin–orbit coupling a gap in r²SCAN is usually too narrow, so it needn't be nearer the real one than the gap without.", "r²SCAN can choose the wrong magnetic order, or give one to a crystal that really has none."], "caution": "Some of these results are doubtful; see the notes after them.", "structure": {"cell": {"a": 4.999, "c": 8.258}, "sites": [["Pu", "2b", 0, 0, 0.25], ["C", "2c", "1/3", "2/3", 0.25], ["O", "2a", 0, 0, 0], ["O", "6h", 0.4812, 0.9624, 0.25]], "relaxed_in": "r²SCAN", "starting_structure": "a calculated one from the Alexandria database"}, "values": {"electron_mass_mₑ": 11, "electron_masses_by_direction_mₑ": {"in the ab plane": 31, "along c": 4.7}, "electron_density_of_states_mass_mₑ": 11, "effective_density_of_conduction_states_at_300_K_per_cm3": 9.2e+20, "distance_to_the_next_conduction_band_of_its_spin_eV": 0.0, "hole_mass_mₑ": 5.1, "hole_masses_by_direction_mₑ": {"in the ab plane": 4.3, "along c": 8.3}, "hole_density_of_states_mass_mₑ": 9.1, "effective_density_of_valence_states_at_300_K_per_cm3": 6.9e+20, "distance_to_the_next_valence_band_of_its_spin_eV": 0.0}, "ground_state": {"method": "r²SCAN", "program": "dft", "energy_above_hull_meV_per_atom": 42, "magnetic_order": "antiferromagnetic"}, "notes_on_the_results": {"notes": ["HSE06 puts a band edge in another valley, so the masses may differ from these.", "The gap of these bands, 1.16 eV, is well under HSE06's, 3.26, so their edges may be other states than the real ones, or have other shapes.", "The magnetic cell is twice as large as the crystal's primitive cell. That folds the bands, so the next band can be the same one, brought from another wavevector.", "The remaining notes are on the crystal's structure and ground state.", "The ground state's moments on plutonium are the spins alone, without the orbital moments that spin–orbit coupling brings. The real moments on plutonium, and their order, may be quite different, or they may vanish.", "In its magnetic order, a distortion strains the crystal by up to 0.7% and shifts atoms by up to 0.02 Å, which is averaged out in the structure that is given."], "on_the_method": {"known_error": "We have no test on magnets or on bands as narrow as its electrons' and holes', whose masses depend strongly on the functional, and whose real carriers often hop as small polarons."}}, "run_times": {"this_property": ["r²SCAN single point with band energies, 5 runs (24 atoms, 120 k-points, spin-polarised): from 38 s (bands at 31 k-points) to 2.4 min (bands at 320 k-points) on 16 vCPUs (Intel Xeon), summing to 6.8 min.", "BoltzTraP2, band interpolation and Boltzmann transport (24 atoms, 20 bands, 238 irreducible k-points): 7 s on 4 vCPUs (AMD EPYC).", "Together these used 1.8 vCPU-hours."]}}